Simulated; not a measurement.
{"formula": "Zr2ZnSi", "space_group": "Amm2", "property": "relaxed structure and formation energy", "method": {"name": "r²SCAN", "program": "dft", "known_error": "On alloys and other crystals with few anions or none in our tests, it missed measured formation enthalpies by 0.05 eV per atom and volumes by 1.5% on average. Its competing phases and elements may have used any of our builds. Put on one zero, their energies agreed within 0.13 meV per atom in nine of ten, but about one magnetic run in fifty ended in another state."}, "notes": ["A learned potential took the relaxation's first steps, and DFT finished it. No distortion of lower symmetry was looked for, except any that an order of spins or orbitals brings, so the crystal may be unstable against one.", "The hull is built from a list of measured and predicted phases of these elements, in the same method. Most of those were relaxed by a learned potential and then loosely by DFT, which in a few left the potential's cell as it was.", "In our tests the cohesive energies of 22 transition metals missed by 0.4 eV per atom on average, and a compound carries its elements' errors in proportion.", "The states at the Fermi level are averaged over about 0.1 eV.", "A label such as Zr1 counts that element's sites, in the structure's order.", "The formation energy is relative to ω-Zr (lower in r²SCAN than its usual form), hcp Zn and diamond Si.", "Our list of phases has no other structure of this formula, so none was compared."], "values": {"formation_energy_eV_per_atom": -0.679, "energy_above_hull_meV_per_atom": 41, "cohesive_energy_eV_per_atom": 5.06, "band_gap_eV": 0.0, "states_at_fermi_level_per_eV_per_atom": 0.56, "unenhanced_sommerfeld_coefficient_mJ_per_K2_per_mol_of_atoms": 1.32, "density_g_per_cm3": 6.23, "volume_Å3_per_atom": 18.39, "magnetic_order": "none", "dimensions_of_bonding": 3, "is_polar": true, "nearest_neighbours_Å": {"Zn–Si": 2.44, "Zr–Si": 2.78, "Zr–Zn": 2.79}, "neighbours": {"Zr1": "4 Si at 2.78 Å, 3 Zn (1 at 2.82 and 2 at 2.96 Å) and 10 Zr at 3.42 to 3.84 Å", "Zr2": "4 Zn at 2.79 Å, 3 Si (1 at 2.81 and 2 at 2.97 Å) and 10 Zr at 3.42 to 3.84 Å", "Zn": "2 Si at 2.44 Å (101° apart) and 7 Zr (4 at 2.79, 1 at 2.82 and 2 at 2.96 Å)", "Si": "2 Zn at 2.44 Å (101° apart) and 7 Zr (4 at 2.78, 1 at 2.81 and 2 at 2.97 Å)"}, "shortest_distances_of_other_pairs_Å": {"Zn–Zn": 3.78, "Si–Si": 3.78}, "lowest_mixture_of_other_formulas": [{"formula": "Zr3Si2", "space_group": "P4/mbm", "share_of_atoms": 0.625, "formation_energy_eV_per_atom": -0.928, "structure_is_from": "the Materials Project"}, {"formula": "ZrZn2", "space_group": "Fd-3m", "share_of_atoms": 0.375, "formation_energy_eV_per_atom": -0.374, "structure_is_from": "the Materials Project"}], "energy_above_that_mixture_meV_per_atom": 41}, "structure": {"cell": {"a": 3.777, "b": 3.843, "c": 10.136}, "sites": [["Zr", "2a", 0, 0, 0], ["Zr", "2b", 0.5, 0, 0.2916], ["Zn", "2a", 0, 0, 0.7215], ["Si", "2b", 0.5, 0, 0.5689]], "relaxed_in": "r²SCAN", "before_relaxation": {"source": "a calculated one from the Alexandria database", "space_group": "Amm2", "cell": {"a": 3.809, "b": 3.835, "c": 10.188}, "sites": [["Zr", "2a", 0, 0, 0], ["Zr", "2b", 0.5, 0, 0.2933], ["Zn", "2a", 0, 0, 0.7224], ["Si", "2b", 0.5, 0, 0.5689]]}}, "notes_on_the_results": {"notes": ["No lower state came from starting with parallel or opposed spins."]}, "run_times": {"relaxation_and_ground_state": ["The learned potential PET-MAD, first guess at the structure, which DFT may not use (4 atoms): 12 s on 4 vCPUs (Intel Xeon).", "r²SCAN single point, 11 runs: from 11 s (4 atoms, 480 k-points, light settings) to 33 s (8 atoms, 240 k-points, spin-polarised, light settings) on 4 vCPUs (Intel Xeon), summing to 3.5 min.", "r²SCAN single point (8 atoms, 288 k-points, spin-polarised, light settings): 11 s on 16 vCPUs (Intel Xeon).", "r²SCAN relaxation (4 atoms, 480 k-points, 6 steps): 26 s on 4 vCPUs (Intel Xeon).", "r²SCAN relaxation (4 atoms, 2,880 k-points, 5 steps): 34 s on 16 vCPUs (Intel Xeon).", "r²SCAN single point with band energies (4 atoms, 576 k-points, bands at 491 k-points): 31 s on 4 vCPUs (Intel Xeon).", "Together these used 31 vCPU-minutes."]}}